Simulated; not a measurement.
{"formula": "LaAsTe", "space_group": "Pnma", "property": "band gap under pressure", "method": {"name": "r²SCAN+rVV10, from cells of slightly less and more volume with the shape and atoms relaxed, at 0 K", "program": "dft", "known_error": "In our tests of r²SCAN on nine mostly stiff crystals without moments, the gap's dE/d ln V was on average 1.0 eV from the measured one and its dE/dP 7 meV per GPa, though a soft crystal's error per GPa can be many times that."}, "notes": ["The slopes leave out spin–orbit coupling, which can change them."], "caution": "Some of these results are doubtful; see the notes after them.", "structure": {"cell": {"a": 7.902, "b": 4.179, "c": 10.343}, "sites": [["La", "4c", 0.2233, 0.25, 0.1559], ["As", "4c", 0.0879, 0.25, 0.4615], ["Te", "4c", 0.0919, 0.25, 0.8491]], "relaxed_in": "r²SCAN+rVV10", "starting_structure": "a measured one from the Crystallography Open Database"}, "values": {"gap_slope_with_pressure_meV_per_GPa": -3.4, "gap_slope_with_log_volume_eV": 0.22, "least_direct_gap_slope_with_log_volume_eV": -0.4, "hydrostatic_bulk_modulus_GPa": 63.5}, "ground_state": {"method": "r²SCAN+rVV10", "program": "dft", "energy_above_hull_meV_per_atom": 0, "band_gap_eV": 0.22, "band_gap_with_spin_orbit_eV": 0.19, "magnetic_order": "none"}, "notes_on_the_results": {"notes": ["With 1% less and more volume (steps of 0.01 in ln V), and the shape and atoms relaxed, the pressure changes by +0.65 and −0.62 GPa, which is a bulk modulus of 63.5 GPa. Each 1% of volume changes a by 0.31%, b by 0.31% and c by 0.38%.", "The r²SCAN+rVV10 gap changes by −2 meV when squeezed and by +2 meV when stretched, so dE/d ln V is 0.22 eV and dE/dP is −3.4 meV per GPa.", "The least direct gap changes by +4 meV when squeezed and by −4 meV when stretched, so its dE/d ln V is −0.40 eV and its dE/dP is 6.3 meV per GPa.", "A slope of under 1 eV in the volume is within the method's error, so even its sign is unsure.", "The remaining notes are on the crystal's structure and ground state.", "In r²SCAN+rVV10, a gap as narrow as this crystal's is often half the real one, or less."]}, "run_times": {"this_property": ["r²SCAN+rVV10 relaxation in a fixed cell, 6 runs (12 atoms, 120 k-points): from 15 s (4 steps) to 28 s (1 step) on 16 vCPUs, summing to 1.9 min.", "r²SCAN+rVV10 single point with band energies, 3 runs (12 atoms, 72 k-points): from 14 s (bands at 105 k-points) to 16 s (bands at 76 k-points) on 16 vCPUs (AMD EPYC), summing to 45 s.", "Together these used 43 vCPU-minutes."]}}